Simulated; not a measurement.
{"formula": "Al2O3", "space_group": "R-3c", "property": "a dopant's or impurity's charge states, levels and formation energy", "of": {"defect": "Cu on Al's site"}, "series": ["Guests on Al's site in Al2O3 (R-3c)", "Cu on Al's site in different crystals"], "results": {"r²SCAN": {"method": {"name": "r²SCAN supercell at one k-point, searched from several starting structures in PBEsol, corrected for its size, and set against HSE06's band edges, with the energies of the states that are stable or nearly so from a larger supercell of 190 atoms", "program": "VASP 6.6.1 for the supercells and the alignment of the band edges, and our DFT code for the host's permittivities, gap in HSE06 and competing phases, with our own scripts for the search, the relaxations and the size correction", "known_error": "As it's run here, against 45 measured levels of 3d metals on a site (19 in Si or Ge), this method was 0.21 eV off on average, or 17% of the gap (101% at worst), and mostly too high, where guessing mid-gap is 24% off. Any that it didn't find in the gap (8) count as at its edge. That missed our pass mark, since it often mistook the change from one guest to another. As it's run here, 30 levels of 3d metals were 0.19 eV from measured ones on average, or 22% of their mean depth, and mostly too high. Any that it didn't find in the gap (1) count as at its edge. The tests of the method as it's run here weren't blind: the calculation, and our rules for which values count, were refined after results on those cases had been seen, though nothing was fitted to them. With earlier builds and no larger supercell, a blind test passed our mark on 28 levels of Ti to Cu, nearly all in tetrahedral semiconductors, whose depths were 0.18 eV from measured ones on average (21% of the mean depth), though both in gaps of over 3.5 eV were 0.8 eV too high. Formation energies were checked only for 8 interstitial 3d metals in Si, and were 0.43 eV (16%) from measured ones on average, and mostly too low.", "formation_energies": "They are VASP's, all lowered by 0.12 eV, which is our DFT code's difference from it on single points at a charge of −1, each with its own elements. That is because VASP's PAW files here are lighter."}, "values": {"host_band_gap_in_HSE06_eV": 8.11, "stable_charges": [2, 1, 0, -1, -2], "transition_levels": [{"charges": "+2/+1", "above_valence_band_eV": 0.58, "below_conduction_band_eV": 7.53}, {"charges": "+1/0", "above_valence_band_eV": 1.04, "below_conduction_band_eV": 7.07}, {"charges": "0/-1", "above_valence_band_eV": 3.21, "below_conduction_band_eV": 4.9}, {"charges": "-1/-2", "above_valence_band_eV": 5.16, "below_conduction_band_eV": 2.95}], "formation_energy_with_fermi_level_at_valence_band_top_eV": {"+2": -0.62, "+1": -0.04, "0": 1.0, "-1": 4.21, "-2": 9.37}, "formation_energy_with_fermi_level_in_mid_gap_eV": 0.16, "growth_for_these_energies": {"favours_the_defect": "most", "chemical_potentials_from_elements_at_0_K_eV": {"Cu": -0.47, "Al": -6.62}, "in_equilibrium_with": ["O₂ gas at 1000 K and 1 bar", "solid CuO from the Materials Project"]}, "unpaired_electrons": {"+2": 0, "+1": 1, "0": 2, "-1": 1, "-2": 0}, "capture_of_a_carrier": {"charge_before": 0, "captures": "electron", "zero_phonon_line_eV": 4.9, "relaxation_energy_eV": 1.03, "mean_phonon_energy_meV": 84, "huang_rhys_factor": 12.3, "classical_barrier_to_nonradiative_capture_eV": 3.62, "emission_peak_if_radiative_eV": 3.87, "emission_width_at_300_K_eV": 0.72}}, "bader_charges": {"method": "Bader's partition of r²SCAN's density in our DFT code, on VASP's structures and spins, in units of e. They are usually much smaller than formal charges.", "by_the_cell's_charge": {"+2": {"guest": 1.52, "atom_that_it_replaces": 2.6, "nearest_neighbours": [{"element": "O", "count": 6, "mean_charge": -1.37, "in_the_perfect_crystal": -1.73}]}, "+1": {"guest": 1.49, "atom_that_it_replaces": 2.6, "nearest_neighbours": [{"element": "O", "count": 6, "mean_charge": -1.46, "in_the_perfect_crystal": -1.73}]}, "0": {"guest": 1.47, "atom_that_it_replaces": 2.6, "nearest_neighbours": [{"element": "O", "count": 6, "mean_charge": -1.56, "in_the_perfect_crystal": -1.73}]}, "−1": {"guest": 1.23, "atom_that_it_replaces": 2.6, "nearest_neighbours": [{"element": "O", "count": 6, "mean_charge": -1.65, "in_the_perfect_crystal": -1.73}]}, "−2": {"guest": 0.68, "atom_that_it_replaces": 2.6, "nearest_neighbours": [{"element": "O", "count": 3, "mean_charge": -1.67, "in_the_perfect_crystal": -1.73}]}}}, "second_code": {"method": "Our DFT code repeated the stable states in r²SCAN as single points on VASP's structures and spins, with its own PAW files and its own energies of the elements. It then searched each for a lower electronic state, with the spin free and the atoms held. The structures, the band edges, any change in a larger supercell and any hydrogen-like estimate are taken from the first calculation, so those aren't checked.", "levels_above_valence_band": {"(+2/+1)": {"VASP_eV": 0.58, "dft_eV": 0.6, "difference_as_percent_of_the_gap": 0.3}, "(+1/0)": {"VASP_eV": 1.04, "dft_eV": 1.06, "difference_as_percent_of_the_gap": 0.2}, "(0/−1)": {"VASP_eV": 3.21, "dft_eV": 3.26, "difference_as_percent_of_the_gap": 0.5}, "(−1/−2)": {"VASP_eV": 5.16, "dft_eV": 5.2, "difference_as_percent_of_the_gap": 0.4}}, "formation_energy_from_the_elements_in_mid_gap": {"VASP_eV": 6.43, "dft_eV": 6.31, "difference_as_percent": -1.9}, "search_by_charge": {"+2": "It found no state more than 0.05 eV lower.", "+1": "It found no state more than 0.05 eV lower.", "0": "It found no state more than 0.05 eV lower.", "−1": "It found no state more than 0.05 eV lower.", "−2": "It found no state more than 0.05 eV lower."}}, "g0w0": {"method": "Our DFT code ran G₀W₀ from r²SCAN, without spin–orbit coupling, on the host's own cell, with a k-mesh of 3×3×3, and on the defect's closed shells, with the supercell's 80 sites and one k-point. A closed shell's quasiparticle gives the level with the atoms held, and our own code corrects that for the cell's size, taking its charge as a point. VASP's energy of the relaxation that follows is added where an electron leaves, and subtracted where one arrives. A level that takes several electrons at once is the mean of its steps. These levels weren't converged in the cell's size or checked against measurements, and a d or f level can depend strongly on the functional from which G₀W₀ starts.", "host's_gap_eV": 9.68, "levels": {"(+2/+1)": {"r²SCAN's_level_as_percent_of_HSE06's_gap": 7, "doubt": "Our DFT code warned of this quasiparticle, or it mixes several of r²SCAN's orbitals.", "G₀W₀'s_level_above_its_valence_band_eV": 0.8, "as_percent_of_its_gap": 8, "steps": [{"from_charge": 2, "to_charge": 1, "G₀W₀'s_level_with_the_atoms_held_eV": 1.32, "r²SCAN's_relaxation_energy_eV": 0.61, "change_in_a_larger_supercell_eV": 0.09}]}, "(−1/−2)": {"r²SCAN's_level_as_percent_of_HSE06's_gap": 64, "G₀W₀'s_level_above_its_valence_band_eV": 6.22, "as_percent_of_its_gap": 64, "steps": [{"from_charge": -2, "to_charge": -1, "G₀W₀'s_level_with_the_atoms_held_eV": 4.75, "r²SCAN's_relaxation_energy_eV": 1.58, "change_in_a_larger_supercell_eV": -0.11}]}}}}, "HSE06": {"method": {"name": "HSE06 supercell at one k-point, with the atoms relaxed from where r²SCAN left them after a search in PBEsol, and also from where the other hybrid did, and corrected for its size, with r²SCAN's changes of energy in a larger supercell of 190 atoms", "program": "Our DFT code, after the semilocal runs in VASP 6.6.1, with our own scripts for the search, the relaxations and the size correction", "known_error": "As it's run here, against 45 measured levels of 3d metals on a site (19 in Si or Ge), this method was 0.18 eV off on average, or 16% of the gap (101% at worst), where guessing mid-gap is 24% off. Any that it didn't find in the gap (7) count as at its edge. That missed our pass mark, since it often mistook the change from one guest to another. As it's run here, 30 levels of 3d metals were 0.18 eV from measured ones on average, or 21% of their mean depth. Any that it didn't find in the gap (5) count as at its edge. The tests of the method as it's run here weren't blind: the calculation, and our rules for which values count, were refined after results on those cases had been seen, though nothing was fitted to them."}, "values": {"host_band_gap_eV": 8.12, "stable_charges": [1, 0, -1, -2], "transition_levels": [{"charges": "+1/0", "above_valence_band_eV": 0.34, "below_conduction_band_eV": 7.78}, {"charges": "0/-1", "above_valence_band_eV": 2.59, "below_conduction_band_eV": 5.53}, {"charges": "-1/-2", "above_valence_band_eV": 5.12, "below_conduction_band_eV": 3.0}], "capture_of_a_carrier": {"charge_before": -2, "captures": "hole", "zero_phonon_line_eV": 5.12, "relaxation_energy_eV": 1.62, "mean_phonon_energy_meV": 64, "huang_rhys_factor": 25.3, "classical_barrier_to_nonradiative_capture_eV": 1.9, "emission_peak_if_radiative_eV": 3.5, "emission_width_at_300_K_eV": 0.82}}}, "DD-RSH-CAM": {"method": {"name": "DD-RSH-CAM supercell at one k-point, with the atoms relaxed from where r²SCAN left them after a search in PBEsol, and also from where the other hybrid did, and corrected for its size, with r²SCAN's changes of energy in a larger supercell of 190 atoms", "program": "Our DFT code, after the semilocal runs in VASP 6.6.1, with our own scripts for the search, the relaxations and the size correction", "known_error": "As it's run here, against 42 measured levels of 3d metals on a site (19 in Si or Ge), this method was 0.23 eV off on average, or 19% of the gap (89% at worst), where guessing mid-gap is 24% off. Any that it didn't find in the gap (7) count as at its edge. That missed our pass mark, since it often mistook the change from one guest to another. It gave no value for 3 more. As it's run here, 27 levels of 3d metals were 0.44 eV from measured ones on average, or 51% of their mean depth. We count that as a miss. Any that it didn't find in the gap (7) count as at its edge. It gave no value for 3 more, which may be the harder ones. The tests of the method as it's run here weren't blind: the calculation, and our rules for which values count, were refined after results on those cases had been seen, though nothing was fitted to them."}, "values": {"host_band_gap_eV": 9.99, "stable_charges": [2, 1, 0, -1, -2], "transition_levels": [{"charges": "+2/+1", "above_valence_band_eV": 1.06, "below_conduction_band_eV": 8.93}, {"charges": "+1/0", "above_valence_band_eV": 1.51, "below_conduction_band_eV": 8.48}, {"charges": "0/-1", "above_valence_band_eV": 3.34, "below_conduction_band_eV": 6.65}, {"charges": "-1/-2", "above_valence_band_eV": 7.33, "below_conduction_band_eV": 2.66}], "capture_of_a_carrier": {"charge_before": 0, "captures": "electron", "zero_phonon_line_eV": 6.65, "relaxation_energy_eV": 1.43, "mean_phonon_energy_meV": 89, "huang_rhys_factor": 16.1, "classical_barrier_to_nonradiative_capture_eV": 4.77, "emission_peak_if_radiative_eV": 5.22, "emission_width_at_300_K_eV": 0.87}}}}, "agreement": "The functionals r²SCAN, HSE06 and DD-RSH-CAM agree that this defect can turn positive (a donor level) or negative (an acceptor level), but not on its charges: in r²SCAN and DD-RSH-CAM it is stable at a charge of +2, +1, 0, −1 and −2; in HSE06 at +1, 0, −1 and −2. A level counts here however deep it is, and needn't dope the crystal. Of the levels that can be compared, (+1/0) differs most: r²SCAN, HSE06 and DD-RSH-CAM put it 13%, 4% and 15% of the way up their gaps, and differ by 11% of the gap. These results aren't independent: the hybrids start from r²SCAN's structures and spins, or from each other's, and try no other charge, and r²SCAN takes HSE06's band edges. At a charge of +1 their spins differ, with a net moment of 1 μB in r²SCAN, 1 μB in HSE06 and 3 μB in DD-RSH-CAM.", "formation_energy_from_the_elements_in_mid_gap": {"about": "The guest comes from its element at 0 K, and any atom that it replaces returns to its own, so no compound limits their chemical potentials. The Fermi level is in the middle of HSE06's gap, and each method has its own lowest charge there. The elements have r²SCAN's structures and magnetic orders in each method, but for weak moments and moves worth under 0.05 eV, and any change that r²SCAN found in a larger supercell is added in each. Unless it's noted otherwise, the r²SCAN and rev-vdW-DF2 values are VASP's, shifted by our DFT code's difference from it on single points in r²SCAN. The HSE06 value comes from the same code and supercells as its levels, with no dispersion forces. The rev-vdW-DF2 value comes from single points in VASP on r²SCAN's structures and spins, at each charge within 0.5 eV of the lowest in r²SCAN. HSE06's and rev-vdW-DF2's formation energies haven't been checked against measurements.", "r²SCAN": {"program": "VASP, shifted towards our DFT code", "charge": -1, "energy_eV": 6.31}, "HSE06": {"program": "our DFT code", "charge": -1, "energy_eV": 5.87, "by_charge_with_fermi_level_at_valence_band_top_eV": {"+1": 7.0, "0": 7.34, "−1": 9.93, "−2": 15.05}}, "rev-vdW-DF2": {"program": "VASP, shifted towards our DFT code", "charge": -1, "energy_eV": 6.48}, "agreement": {"on_the_sign": "they agree", "spread_eV": 0.61, "spread_as_percent_of_the_mean_size": 10}}, "explaining_quantities": {"about": "These are for the first supercell, and the charges that came out stable, except those whose energy is only an estimate. Each functional relaxes from the last one's structure, and stops once it's predicted to gain under 8 meV more (16 in r²SCAN, after its first step), so distances may be a few hundredths of an Å off its own minimum, or still the last one's. One k-point can split bonds that should be equal, by as much as 6% for a soft centre in a narrow gap, and so a splitting of that size doesn't show a real distortion. A guest's move off its site may be false too. Orbitals are Kohn–Sham ones at the supercell's one k-point, which misses the band edges, and count from that functional's own valence-band top with no correction for the cell's charge, so they aren't transition levels. The nearest atoms needn't all be bonded.", "host_band_edges_on_r²SCAN's_structure_with_the_mean_potentials_aligned": {"r²SCAN": {"valence_band_top_eV": 0.0, "conduction_band_bottom_eV": 7.15}, "HSE06": {"valence_band_top_eV": -0.88, "conduction_band_bottom_eV": 7.23}}, "host_static_permittivity_in_r²SCAN_principal_values": [9.4, 9.4, 11.4], "r²SCAN": {"moments_and_shares": "within VASP's atomic spheres", "nearest_atoms_of_the_replaced_atom_Å": {"O": [1.86, 1.86, 1.86, 1.97, 1.97, 1.97]}, "by_charge": {"+2": {"no_atom_moved_in_this_functional": true, "nearest_atoms_Å": {"O": [1.9, 1.9, 1.91, 1.94, 1.95, 1.95]}, "guest_off_its_site_Å": 0.09, "largest_move_of_a_host_atom_Å": 0.1, "the_cell's_moment_μB": 0, "highest_filled_orbital": {"eV": -0.21, "percent_on_the_guest": 0}, "lowest_empty_orbital": {"eV": 0.2, "percent_on_the_guest": 34}}, "+1": {"no_atom_moved_in_this_functional": true, "nearest_atoms_Å": {"O": [1.89, 1.92, 1.94, 1.95, 1.98, 2.0]}, "guest_off_its_site_Å": 0.05, "largest_move_of_a_host_atom_Å": 0.08, "the_cell's_moment_μB": 1, "moment_on_the_guest_μB": 0.5, "highest_filled_orbital": {"eV": 0.14, "percent_on_the_guest": 28}, "lowest_empty_orbital": {"eV": 0.34, "percent_on_the_guest": 32}}, "0": {"no_atom_moved_in_this_functional": true, "nearest_atoms_Å": {"O": [1.93, 1.93, 1.93, 2.02, 2.02, 2.02]}, "guest_off_its_site_Å": 0.01, "largest_move_of_a_host_atom_Å": 0.08, "the_cell's_moment_μB": 2, "moment_on_the_guest_μB": 0.97, "highest_filled_orbital": {"eV": 0.33, "percent_on_the_guest": 25}, "lowest_empty_orbital": {"eV": 1.92, "percent_on_the_guest": 56}}, "-1": {"nearest_atoms_Å": {"O": [1.9, 1.98, 1.98, 2.08, 2.16, 2.17]}, "guest_off_its_site_Å": 0.1, "largest_move_of_a_host_atom_Å": 0.17, "the_cell's_moment_μB": 1, "moment_on_the_guest_μB": 0.7, "highest_filled_orbital": {"eV": 2.49, "percent_on_the_guest": 69}, "lowest_empty_orbital": {"eV": 3.21, "percent_on_the_guest": 75}}, "-2": {"nearest_atoms_Å": {"O": [1.92, 1.92, 1.92, 2.52, 2.53, 2.53]}, "guest_off_its_site_Å": 0.56, "largest_move_of_a_host_atom_Å": 0.24, "the_cell's_moment_μB": 0, "highest_filled_orbital": {"eV": 4.29, "percent_on_the_guest": 89}, "lowest_empty_orbital": {"eV": 8.18, "percent_on_the_guest": 3}}}}, "HSE06": {"moments_and_shares": "Hirshfeld's and Voronoi's, in our DFT code", "nearest_atoms_of_the_replaced_atom_Å": {"O": [1.86, 1.86, 1.86, 1.97, 1.97, 1.97]}, "by_charge": {"+1": {"nearest_atoms_Å": {"O": [1.85, 1.89, 1.9, 1.94, 1.95, 1.98]}, "guest_off_its_site_Å": 0.07, "largest_move_of_a_host_atom_Å": 0.07, "the_cell's_moment_μB": 1, "moment_on_the_guest_μB": 0.53, "highest_filled_orbital": {"eV": -0.08, "percent_on_the_guest": 11}, "lowest_empty_orbital": {"eV": 1.36, "percent_on_the_guest": 31}}, "0": {"nearest_atoms_Å": {"O": [1.92, 1.92, 1.92, 2.0, 2.0, 2.0]}, "guest_off_its_site_Å": 0.02, "largest_move_of_a_host_atom_Å": 0.06, "the_cell's_moment_μB": 2, "moment_on_the_guest_μB": 1.1, "highest_filled_orbital": {"eV": 0.11, "percent_on_the_guest": 11}, "lowest_empty_orbital": {"eV": 3.39, "percent_on_the_guest": 54}}, "-1": {"nearest_atoms_Å": {"O": [1.9, 1.97, 1.98, 2.05, 2.15, 2.16]}, "guest_off_its_site_Å": 0.09, "largest_move_of_a_host_atom_Å": 0.17, "the_cell's_moment_μB": 1, "moment_on_the_guest_μB": 0.78, "highest_filled_orbital": {"eV": 1.65, "percent_on_the_guest": 44}, "lowest_empty_orbital": {"eV": 5.32, "percent_on_the_guest": 76}}, "-2": {"nearest_atoms_Å": {"O": [1.92, 1.92, 1.92, 2.51, 2.52, 2.52]}, "guest_off_its_site_Å": 0.55, "largest_move_of_a_host_atom_Å": 0.24, "the_cell's_moment_μB": 0, "highest_filled_orbital": {"eV": 3.69, "percent_on_the_guest": 80}, "lowest_empty_orbital": {"eV": 9.19, "percent_on_the_guest": 2}}}}, "DD-RSH-CAM": {"moments_and_shares": "Hirshfeld's and Voronoi's, in our DFT code", "nearest_atoms_of_the_replaced_atom_Å": {"O": [1.86, 1.86, 1.86, 1.97, 1.97, 1.97]}, "by_charge": {"+2": {"nearest_atoms_Å": {"O": [1.89, 1.9, 1.91, 1.95, 1.96, 1.97]}, "guest_off_its_site_Å": 0.15, "largest_move_of_a_host_atom_Å": 0.19, "the_cell's_moment_μB": 0, "moment_on_the_guest_μB": 1.35, "highest_filled_orbital": {"eV": -0.2, "percent_on_the_guest": 0}, "lowest_empty_orbital": {"eV": 4.06, "percent_on_the_guest": 2}}, "+1": {"nearest_atoms_Å": {"O": [1.91, 1.91, 1.91, 1.95, 1.96, 1.97]}, "guest_off_its_site_Å": 0.12, "largest_move_of_a_host_atom_Å": 0.18, "the_cell's_moment_μB": 3, "moment_on_the_guest_μB": 1.37, "highest_filled_orbital": {"eV": -0.13, "percent_on_the_guest": 0}, "lowest_empty_orbital": {"eV": 4.28, "percent_on_the_guest": 2}}, "0": {"nearest_atoms_Å": {"O": [1.91, 1.91, 1.91, 1.97, 1.97, 1.97]}, "guest_off_its_site_Å": 0.03, "largest_move_of_a_host_atom_Å": 0.04, "the_cell's_moment_μB": 2, "moment_on_the_guest_μB": 1.38, "highest_filled_orbital": {"eV": -0.07, "percent_on_the_guest": 1}, "lowest_empty_orbital": {"eV": 6.6, "percent_on_the_guest": 66}}, "-1": {"nearest_atoms_Å": {"O": [1.91, 1.98, 1.98, 2.06, 2.15, 2.16]}, "guest_off_its_site_Å": 0.09, "largest_move_of_a_host_atom_Å": 0.17, "the_cell's_moment_μB": 1, "moment_on_the_guest_μB": 0.88, "highest_filled_orbital": {"eV": 0.94, "percent_on_the_guest": 23}, "lowest_empty_orbital": {"eV": 10.3, "percent_on_the_guest": 81}}, "-2": {"nearest_atoms_Å": {"O": [1.94, 1.94, 1.94, 2.51, 2.51, 2.51]}, "guest_off_its_site_Å": 0.53, "largest_move_of_a_host_atom_Å": 0.25, "the_cell's_moment_μB": 0, "highest_filled_orbital": {"eV": 2.97, "percent_on_the_guest": 74}, "lowest_empty_orbital": {"eV": 11.15, "percent_on_the_guest": 2}}}}}, "structure": {"host": {"relaxed_in": "r²SCAN", "relaxed_by": "our DFT code", "cell": {"a": 4.759, "c": 12.996}, "sites": [["Al", "12c", 0, 0, 0.1481], ["O", "18e", 0.3064, 0, 0.25]], "starting_structure": "a measured one from the Crystallography Open Database"}, "defect_in_r²SCAN": {"supercell_vectors_Å": [[-4.759, -8.244, 0.0], [-9.519, 0.0, 0.0], [-4.759, -2.748, -8.664]], "the_16_nearest_atoms_from_the_guest_by_charge_Å": {"+2": [["O", -1.67, 0.1, -0.89], ["O", 0.92, 1.4, -0.89], ["O", 0.75, -1.51, -0.9], ["O", -0.7, -1.28, 1.28], ["O", 1.46, 0.04, 1.28], ["O", -0.76, 1.26, 1.29], ["Al", 0.0, 0.0, 2.66], ["Al", 2.41, 1.4, 0.39], ["Al", -2.41, 1.39, 0.4], ["Al", 0.0, -2.79, 0.39], ["O", 3.1, 0.12, -0.92], ["O", -1.44, -2.75, -0.92], ["O", -1.66, 2.62, -0.92], ["Al", -2.38, -1.4, -1.78], ["Al", -0.03, 2.77, -1.78], ["Al", 2.41, -1.37, -1.78]], "+1": [["O", 0.75, -1.51, -0.87], ["O", 0.95, 1.42, -0.88], ["O", -1.72, 0.11, -0.89], ["O", -0.75, 1.25, 1.29], ["O", -0.71, -1.29, 1.33], ["O", 1.49, 0.03, 1.34], ["Al", 0.01, -0.01, 2.65], ["Al", 2.39, 1.39, 0.43], ["Al", 0.0, -2.77, 0.44], ["Al", -2.41, 1.38, 0.41], ["O", -1.45, -2.74, -0.89], ["O", 3.1, 0.12, -0.89], ["O", -1.65, 2.63, -0.89], ["Al", -0.02, 2.76, -1.74], ["Al", -2.39, -1.39, -1.74], ["Al", 2.4, -1.36, -1.74]], "0": [["O", -1.72, 0.12, -0.86], ["O", 0.96, 1.44, -0.86], ["O", 0.76, -1.55, -0.86], ["O", 1.49, 0.02, 1.37], ["O", -0.73, -1.3, 1.37], ["O", -0.76, 1.28, 1.37], ["Al", 0.0, 0.0, 2.64], ["Al", 0.0, -2.75, 0.47], ["Al", 2.37, 1.38, 0.47], ["Al", -2.38, 1.37, 0.47], ["O", -1.46, -2.75, -0.85], ["O", 3.11, 0.11, -0.85], ["O", -1.65, 2.64, -0.85], ["Al", -2.39, -1.38, -1.7], ["Al", 2.39, -1.37, -1.7], ["Al", -0.01, 2.76, -1.7]], "-1": [["O", 0.76, -1.57, -0.77], ["O", 1.02, 1.5, -0.78], ["O", -1.82, 0.12, -0.78], ["O", -0.75, 1.28, 1.45], ["O", -0.74, -1.34, 1.52], ["O", 1.54, 0.02, 1.52], ["Al", 0.01, -0.01, 2.68], ["Al", 0.0, -2.71, 0.59], ["Al", -2.37, 1.35, 0.57], ["Al", 2.36, 1.36, 0.58], ["Al", 2.39, -1.37, -1.58], ["Al", 0.01, 2.75, -1.58], ["Al", -2.4, -1.37, -1.59], ["O", -1.46, -2.74, -0.74], ["O", -1.65, 2.64, -0.74], ["O", 3.11, 0.11, -0.74]], "-2": [["O", 1.06, 1.57, -0.32], ["O", -1.89, 0.13, -0.32], ["O", 0.84, -1.7, -0.32], ["O", -0.79, 1.33, 1.99], ["O", 1.55, 0.01, 1.99], ["O", -0.76, -1.35, 1.99], ["Al", -2.31, 1.33, 1.05], ["Al", 2.31, 1.33, 1.05], ["Al", 0.0, -2.67, 1.05], ["O", -0.73, 1.49, -2.44], ["O", -0.92, -1.38, -2.44], ["O", 1.65, -0.11, -2.44], ["Al", 0.0, 2.76, -1.12], ["Al", -2.39, -1.38, -1.12], ["Al", 2.39, -1.38, -1.12], ["Al", 0.0, 0.0, 3.02]]}}}, "notes": {"on all the methods": ["Charges from +2 to −4 were calculated, in a supercell of 80 atoms whose images lie 9.5 Å apart. There, at one mean-value k-point, away from Γ, VASP relaxed 62 defect structures with PBEsol, and then, with r²SCAN, the best at each charge that the defect held. A relaxation stops, often at its first step in the second functional, once it is predicted to gain under 4 meV more in the first or 8 meV in the second (16 after its first step), and that gain is counted. One that runs out of steps may have up to 50 meV left. The size correction (after Kumagai and Oba) uses a static permittivity of 9.4 to 11.4 by axis. Of the structures in PBEsol, 20 began from random distortions, at charges of +2, +1, 0, −1 and −2. Where PBEsol left other forms near the best there, the lowest few were relaxed in r²SCAN too. Last, four in PBEsol began from the best structure of a nearby charge. That stage found no clearly lower state that is counted.", "Only the nearest neighbours are listed, so longer bonds may be left out.", "Every value leaves out spin–orbit coupling, which in r²SCAN hardly changes the host's gap.", "The host was relaxed with its symmetry kept. On a coarser k-mesh that both codes took, VASP's gap with the supercell's PAW files differs from our DFT code's in HSE06 by −0.025 eV (−0.3%), and in DD-RSH-CAM by −0.117 eV (−1.2%). The conduction-band bottom is set by our DFT code's gap, so depths below it from VASP's cells would change by as much against VASP's own.", "DD-RSH-CAM's share of exact exchange comes from the electronic permittivity in r²SCAN, and wasn't made self-consistent. Fitted to the screening in the random-phase approximation on r²SCAN's bands, its inverse range is 1.56 Å⁻¹.", "The search can still miss a lower structure. In 91 settled defects of a random sample, twelve further random starting structures at each charge that they held lowered the least energy at some Fermi level by over 0.1 eV in 11, in r²SCAN's first supercell. The median of those falls was 0.4 eV (17% of the gap), and the largest 1.9 eV. Counting unstable charges too, 27 of 424 states fell by over 0.1 eV. This record's values include no such further random structures.", "To scale any error here, 0.1 eV is 1.2% of this crystal's gap in HSE06. The tests and other runs of ours that the methods' notes cite mostly used earlier builds of the programs."], "on r²SCAN": ["Aligned by the mean electrostatic potential, HSE06's valence-band top lies 0.88 eV below r²SCAN's, and its conduction-band bottom 0.07 eV above r²SCAN's, whose gap is 7.15 eV with the supercell's settings. Unless it is said below, a deep level stays put while those edges move, so its depth changes by that edge's shift.", "With r²SCAN, VASP also relaxed the states that are stable or nearly so in a larger supercell, of 190 atoms whose images lie 12.7 Å apart, and corrected them likewise. That changed their energies by −0.11 eV at +2, −0.02 eV at +1, −0.01 eV at 0, −0.03 eV at −1 and −0.14 eV at −2. The results include those changes, while the structures and the relaxation that follows a capture are the first cell's. Any other charge takes the change of the nearest one that was repeated. Counting from the valence-band top, the first cell alone gave (+2/+1) at 0.49 eV; (+1/0) at 1.03 eV; (0/−1) at 3.23 eV; (−1/−2) at 5.27 eV. A still larger cell might move (−1/−2) by up to as much again, either way.", "At a charge of −2, it has 3 O at 1.92 Å, where Al had 6 O at 1.86 to 1.97 Å (of which 3 O are now 2.53 Å away), and lies 0.6 Å off the site. At a charge of −1, with one unpaired electron and 71% of the atoms' spin on one Cu, it has 6 O at 1.90 to 2.17 Å, where Al had 6 O at 1.86 to 1.97 Å. At a charge of 0, with two unpaired electrons and 51% of the atoms' spin on one Cu, it has 6 O at 1.93 to 2.02 Å, where Al had 6 O at 1.86 to 1.97 Å. At a charge of +1, with one unpaired electron and 45% of the atoms' spin on one Cu, it has 6 O at 1.89 to 2.00 Å, where Al had 6 O at 1.86 to 1.97 Å. At a charge of +2, it has 6 O at 1.90 to 1.95 Å, where Al had 6 O at 1.86 to 1.97 Å.", "At a charge of 0 the defect can capture an electron from the conduction-band bottom, which frees 4.90 eV. The atoms then move, by 1.3 amu^½ Å in mass-weighted distance, and give 1.03 eV to phonons, so the emission peaks at 3.87 eV. Of that relaxation, 0.46 eV is the correction for the cell's size, mostly for the ions' polarisation beyond it. The motion and its forces are only those within the cell. By the forces that set off that motion, the phonons' mean energy is 84 meV, and so the Huang–Rhys factor is 12. That makes the band 0.69 eV wide at half its height in the cold, and 0.72 eV at 300 K. The two states' parabolas cross 3.6 eV up, which is the classical barrier to capture without light. Any error in HSE06's gap passes into these energies. Stiff modes rule the phonons' mean energy, so the Huang–Rhys factor is a lower bound. This isn't the light of a transition within Cu's own d or f shells, which wasn't calculated. In our tests of an earlier version of this method in GaN, emission peaks were 0.15 to 0.9 eV too low, or 4 to 26% of its gap.", "Where Cu has a partly filled d or f shell, its levels are less sure, since r²SCAN misplaces such a shell.", "O₂ is taken as no richer than at 1000 K and 1 bar, and all else is at 0 K. With the Fermi level less than 0.31 eV above the valence-band top, or less than 3.90 eV below the conduction-band bottom, its energy is below zero, so it would form until it had pushed the Fermi level back.", "The level (+2/+1) lies inside r²SCAN's own valence band, and would leave the gap if it moved with that edge to HSE06's. By this method, the last hole at a charge of +2 is bound hardly more deeply, if at all, than one that traps itself in the perfect crystal, which gains 0.80 eV with its self-interaction avoided. So it may belong or pass to the host, and that charge may not be stable. HSE06 often makes so wide a gap too narrow, by a few tenths of an eV or, in the widest, by over 2 eV, so levels may lie further from one edge or both than is given, and one just inside the true gap may be missed. The edges' error also passes into the formation energies of charged states, and of those with a shallow or localised carrier.", "The chemical potentials rest on energies at 0 K in r²SCAN, by our DFT code, of the elements, the host and any competing phases, each relaxed within its symmetry and searched for lower magnetic states in small cells. Those phases were picked from lists of known and predicted crystals by earlier calculations and learned potentials' estimates, so one may have been missed. Unmeasured cells that seem to be only the host with a little of the guest weren't counted."], "on HSE06": ["Our DFT code then relaxed the perfect cell and seven of the defect's structures in HSE06, on the same lattice. The perfect cell's atoms hardly moved. The valence-band top and the gap of 8.12 eV are HSE06's by our DFT code for the crystal's own cell, whose atoms were relaxed likewise, but on a k-mesh and with its symmetry kept. That widened the gap by 0.01 eV.", "At each structure's end our DFT code searched for a lower electronic state, with the net spin free. The atoms were held in that search, so it can miss a state that is lower only once they have moved. For the states that count it found none more than 0.03 eV lower.", "At a charge of +2 the defect was also relaxed from the structure and spin that it has in DD-RSH-CAM, which gave no clearly lower state that it holds tightly. At a charge of +1 the defect was also relaxed from the structure and spin that it has in DD-RSH-CAM, which gave no clearly lower state that it holds tightly.", "With r²SCAN, VASP also relaxed the states that are stable or nearly so in a larger supercell, of 190 atoms whose images lie 12.7 Å apart, and corrected them likewise. That changed their energies by −0.11 eV at +2, −0.02 eV at +1, −0.01 eV at 0, −0.03 eV at −1 and −0.14 eV at −2. HSE06 wasn't run in that cell, and its energies at those charges are given the same changes. A still larger cell might move a level by up to as much again, either way. Any other charge takes the change of the nearest one that was repeated.", "As the Fermi level rises through the gap, the defect's charge goes from +1 to 0, then −1, then −2. (+1/0) lies 0.34 eV above the valence-band top and 7.78 eV below the conduction-band bottom. (0/−1) lies 2.59 eV above the valence-band top and 5.53 eV below the conduction-band bottom. (−1/−2) lies 5.12 eV above the valence-band top and 3.00 eV below the conduction-band bottom.", "Counting from the valence-band top, the study from r²SCAN's energies, in HSE06's gap of 8.11 eV on r²SCAN's structure, has (+2/+1) at 0.58 eV; (+1/0) at 1.04 eV; (0/−1) at 3.21 eV; (−1/−2) at 5.16 eV.", "At a charge of −2, it has 3 O at 1.92 Å, where Al had 6 O at 1.86 to 1.97 Å (of which 3 O are now 2.52 Å away), and lies 0.6 Å off the site. At a charge of −1, with one unpaired electron and 77% of the atoms' spin on one Cu, it has 6 O at 1.90 to 2.16 Å, where Al had 6 O at 1.86 to 1.97 Å. At a charge of 0, with two unpaired electrons and 55% of the atoms' spin on one Cu, it has 6 O at 1.92 to 2.00 Å, where Al had 6 O at 1.86 to 1.97 Å. At a charge of +1, with one unpaired electron and 45% of the atoms' spin on one Cu, it has 6 O at 1.85 to 1.98 Å, where Al had 6 O at 1.86 to 1.97 Å.", "The defect's own relaxation in HSE06 gained 0.12 eV at +2, 0.06 eV at +1, 0.02 eV at 0, 0.01 eV at −1 and 0.00 eV at −2.", "At a charge of −2 the defect can capture a hole from the valence-band top, which frees 5.12 eV. The atoms then move, by 3.8 amu^½ Å in mass-weighted distance, and give 1.62 eV to phonons, so the emission peaks at 3.50 eV. Of that relaxation, 0.55 eV is the correction for the cell's size, mostly for the ions' polarisation beyond it. The motion and its forces are only those within the cell. By the forces that set off that motion, the phonons' mean energy is 64 meV, and so the Huang–Rhys factor is 25. That makes the band 0.76 eV wide at half its height in the cold, and 0.82 eV at 300 K. The two states' parabolas cross 1.9 eV up, which is the classical barrier to capture without light. Any error in HSE06's gap passes into these energies. Stiff modes rule the phonons' mean energy, so the Huang–Rhys factor is a lower bound. This isn't the light of a transition within Cu's own d or f shells, which wasn't calculated. This hybrid's light, as it's calculated here, wasn't checked against measurement.", "Where Cu has a partly filled d or f shell, its levels are less sure, since its starting structures and spins come from semilocal functionals, and a hybrid too can misplace such a shell.", "HSE06 often makes so wide a gap too narrow, by a few tenths of an eV or, in the widest, by over 2 eV, so levels may lie further from one edge or both than is given, and one just inside the true gap may be missed."], "on DD-RSH-CAM": ["Our DFT code then relaxed the perfect cell and seven of the defect's structures in DD-RSH-CAM, on the same lattice. The perfect cell's atoms hardly moved. The valence-band top and the gap of 9.99 eV are DD-RSH-CAM's by our DFT code for the crystal's own cell, whose atoms were relaxed likewise, but on a k-mesh and with its symmetry kept. That widened the gap by 0.01 eV. DD-RSH-CAM's share of exact exchange falls from 100% at short range to 32% at long range, which is the inverse of the crystal's electronic permittivity, and is half way between at 0.3 Å.", "At each structure's end our DFT code searched for a lower electronic state, with the net spin free. The atoms were held in that search, so it can miss a state that is lower only once they have moved. At a charge of +2 the state that counts is that search's, with opposed moments and no net spin, and lies 2.27 eV below the state with no net spin from which the search began, which is part of its gain on relaxing. At a charge of +1 the state that counts is that search's, with three unpaired electrons, and lies 0.08 eV below the state with one unpaired electron from which the search began, which is part of its gain on relaxing.", "At a charge of +2 the defect was also relaxed from the structure and spin that it has in HSE06, which gave no clearly lower state that it holds tightly. At a charge of +1 the defect was also relaxed from the structure and spin that it has in HSE06, which gave no clearly lower state that it holds tightly.", "With r²SCAN, VASP also relaxed the states that are stable or nearly so in a larger supercell, of 190 atoms whose images lie 12.7 Å apart, and corrected them likewise. That changed their energies by −0.11 eV at +2, −0.02 eV at +1, −0.01 eV at 0, −0.03 eV at −1 and −0.14 eV at −2. DD-RSH-CAM wasn't run in that cell, and its energies at those charges are given the same changes. A still larger cell might move a level by up to as much again, either way. Any other charge takes the change of the nearest one that was repeated.", "As the Fermi level rises through the gap, the defect's charge goes from +2 to +1, then 0, then −1, then −2. (+2/+1) lies 1.06 eV above the valence-band top and 8.93 eV below the conduction-band bottom. (+1/0) lies 1.51 eV above the valence-band top and 8.48 eV below the conduction-band bottom. (0/−1) lies 3.34 eV above the valence-band top and 6.65 eV below the conduction-band bottom. (−1/−2) lies 7.33 eV above the valence-band top and 2.66 eV below the conduction-band bottom.", "Counting from the valence-band top, the study from r²SCAN's energies, in HSE06's gap of 8.1 eV, has (+2/+1) at 0.58 eV; (+1/0) at 1.04 eV; (0/−1) at 3.21 eV; (−1/−2) at 5.16 eV. That puts (+2/+1) 7.53 eV, (+1/0) 7.07 eV, (0/−1) 4.90 eV and (−1/−2) 2.95 eV below HSE06's conduction-band bottom.", "At a charge of −2, it has 3 O at 1.94 Å, where Al had 6 O at 1.86 to 1.97 Å (of which 3 O are now 2.51 Å away), and lies 0.5 Å off the site. At a charge of −1, with one unpaired electron and 88% of the atoms' spin on one Cu, it has 6 O at 1.91 to 2.16 Å, where Al had 6 O at 1.86 to 1.97 Å. At a charge of 0, with two unpaired electrons and 68% of the atoms' spin on one Cu, it has 6 O at 1.91 to 1.97 Å, where Al had 6 O at 1.86 to 1.97 Å. At a charge of +1, with three unpaired electrons and 74% of the atoms' spin on one Cu and one O, it has 6 O at 1.91 to 1.97 Å, where Al had 6 O at 1.86 to 1.97 Å. At a charge of +2, it has 6 O at 1.89 to 1.97 Å, where Al had 6 O at 1.86 to 1.97 Å.", "The defect's own relaxation in DD-RSH-CAM gained 2.56 eV at +2, 0.90 eV at +1, 0.08 eV at 0, 0.01 eV at −1 and 0.03 eV at −2.", "At a charge of 0 the defect can capture an electron from the conduction-band bottom, which frees 6.65 eV. The atoms then move, by 1.5 amu^½ Å in mass-weighted distance, and give 1.43 eV to phonons, so the emission peaks at 5.22 eV. Of that relaxation, 0.49 eV is the correction for the cell's size, mostly for the ions' polarisation beyond it. The motion and its forces are only those within the cell. By the forces that set off that motion, the phonons' mean energy is 89 meV, and so the Huang–Rhys factor is 16. That makes the band 0.84 eV wide at half its height in the cold, and 0.87 eV at 300 K. The two states' parabolas cross 4.8 eV up, which is the classical barrier to capture without light. Any error in DD-RSH-CAM's gap passes into these energies. Stiff modes rule the phonons' mean energy, so the Huang–Rhys factor is a lower bound. This isn't the light of a transition within Cu's own d or f shells, which wasn't calculated. This hybrid's light, as it's calculated here, wasn't checked against measurement.", "Where Cu has a partly filled d or f shell, its levels are less sure, since its starting structures and spins come from semilocal functionals, and a hybrid too can misplace such a shell.", "In the study in r²SCAN, the last hole at a charge of +2 is bound hardly more deeply, if at all, than one that traps itself in the perfect crystal, which gains 0.80 eV with its self-interaction avoided. So it may belong or pass to the host, and that charge may not be stable. In our tests on oxides of Zn, Cd or main-group metals, DD-RSH-CAM's gap was usually wider than the measured one, in nine of them by 0.7 eV on average. So this gap may be too wide, and levels may lie nearer one edge or both than is given.", "The search can miss holes that are trapped on separate anions, and the hybrid was given a further start for them only where its notes say so, on one choice of atoms. So a state with several holes may lie lower than any here, by some tenths of an eV or more, which would move or add levels on the valence band's side."]}, "run_times": ["HSE06 single point, with a search for lower states, in our DFT code (80 atoms): 145 s on 8 vCPUs (AMD EPYC).", "HSE06 relaxation, with a search for lower states, in our DFT code, 4 runs (80 atoms): 60 to 1,094 s each on 8 vCPUs (AMD EPYC).", "HSE06 band edges of the host in our DFT code (10 atoms): 10 s on 16 vCPUs (AMD EPYC).", "HSE06 relaxation of the host's own cell in our DFT code (10 atoms): 27 s on 8 vCPUs (Intel Xeon).", "HSE06 band edges of the host in our DFT code (10 atoms): 23 s on 8 vCPUs (AMD EPYC).", "HSE06 relaxation, with a search for lower states, in our DFT code, 4 runs (80 atoms): 23 to 39 s each on one H200.", "DD-RSH-CAM single point, with a search for lower states, in our DFT code (80 atoms): 190 s on 8 vCPUs (AMD EPYC).", "DD-RSH-CAM relaxation, with a search for lower states, in our DFT code, 3 runs (80 atoms): 142 to 5,991 s each on 8 vCPUs (AMD EPYC).", "DD-RSH-CAM band edges of the host in our DFT code (10 atoms): 16 s on 16 vCPUs (AMD EPYC).", "DD-RSH-CAM relaxation of the host's own cell in our DFT code (10 atoms): 128 s on 8 vCPUs (Intel Xeon).", "DD-RSH-CAM band edges of the host in our DFT code (10 atoms): 110 s on 8 vCPUs (Intel Xeon).", "DD-RSH-CAM relaxation, with a search for lower states, in our DFT code, 5 runs (80 atoms): 24 to 113 s each on one H200.", "HSE06 single point, with a search for lower states, in our DFT code (80 atoms): 25 s on one H200.", "DD-RSH-CAM single point, with a search for lower states, in our DFT code (80 atoms): 43 s on one H200.", "HSE06 single point of a reference in our DFT code, 2 runs (1 atoms): 11 to 38 s each on 8 vCPUs (AMD EPYC).", "r²SCAN single point, with a search for lower states, in our DFT code, 6 runs (80 atoms): 42 to 146 s each on 8 vCPUs (AMD EPYC, Intel Xeon).", "r²SCAN single point of a reference in our DFT code, 2 runs (1 atoms): 3 to 4 s each on 8 vCPUs (AMD EPYC).", "G₀W₀ of the host in our DFT code (10 atoms): 29 s on 16 vCPUs (Intel Xeon).", "G₀W₀ of a doped supercell in our DFT code, 2 runs (80 atoms): 44 to 79 s each on 16 vCPUs (AMD EPYC, Intel Xeon)."]}